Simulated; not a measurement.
{"subject": "Diffusion of one Co adatom on Mo(110) with Ir in a quarter of its top layer", "series": ["Adatoms on Mo(110) with Ir in a quarter of its top layer, in which the adatom changes", "Co adatoms on Mo(110), with a solute in a quarter of its top layer, in which the solute changes"], "substrate": "The cell has Ir₄Mo₆₀ and one adatom, in 10.89 × 10.89 Å at 109°, and is 22.2 Å high. It was cut from the bcc crystal (a = 3.143 Å in r²SCAN+rVV10), with close-packed rows along x, and its lowest 32 atoms are held. The added element's arrangement is a chosen model, p(2×2), and wasn't compared with others, such as mixed, clustered or misfitted ones. The clean slab was relaxed in each semilocal method, also from one random shake, which found nothing lower by over 0.02 eV. No other reconstruction was tried, whatever the real face does.", "method": {"r²SCAN+rVV10": "Plane-wave PAW in the DFT code, with a cutoff of 570 eV (the middle of a smooth one), 3 × 3 k-points centred on Γ, Gaussian smearing of 0.15 eV extrapolated to zero, and a dipole correction. Spin is collinear, with a free moment. Each site and saddle is converged to 0.03 eV/Å on DFT's own forces, and each saddle's DFT curvature along its path is negative or nearly zero, unless a doubt says otherwise. Forces had an SCF tolerance of 1e-6 eV an atom, which is looser than the default. Each energy had the default, and the program's search for lower electronic states.", "PBEsol": "Converged in the same way at its own lattice constant (-0.4%), with a cutoff of 420 eV. Its points began at r²SCAN+rVV10's, and it had no search of its own for other sites or paths.", "RPBE": "Converged in the same way at its own lattice constant (+1.0%), with a cutoff of 420 eV. Its points began at r²SCAN+rVV10's, and it had no search of its own for other sites or paths.", "search": "The learned potential PET-OMat-S v1.0.0, corrected to this case's 18 r²SCAN+rVV10 points, proposed the structures. From 14 unlike places it found 2 sites and traced 5 paths between sites, and 6 exchanges with one surface atom, of which DFT followed the lowest if it came within about 0.6 eV of the hops. Every energy here is DFT's, but which sites a saddle joins, and the stability of each point in other directions, rest on that corrected potential. An exchange that DFT didn't follow can still end far below the adatom's lowest site.", "left_out": "The energies have no zero-point or thermal part, and no spin–orbit coupling. The cell is neutral, and the surface has no defects but those named."}, "known_errors": ["No measurement on a strained, capped, alloyed or partly covered metal was compared. Against 87 measured barriers on flat faces, mostly of metals, r²SCAN+rVV10's median error is 26% (0.08 eV), more often too high than too low, which misses our mark of 20%. Between cases that share an adatom or a substrate and differ by over 0.1 eV, it has the right order in 169 of 186 pairs, with a mean error of 47% of the mean difference. The measurements have errors too, and those of different laboratories sometimes differ severalfold. On the 67 that all three have, the median errors are 25% in r²SCAN+rVV10, 26% in PBEsol and 19% in RPBE.", "Against 26 measured adsorption energies of metal atoms, nearly all on metals, r²SCAN+rVV10's median error is 26% (0.53 eV; always guessing the measured median gives 15%), and it binds too strongly in 21. That misses our mark of 10%.", "A harder search from other starts, begun on another potential, was made for 24 random cases of this sort. It changed none of 31 barriers by over 0.03 eV, and 2 more had a value in only one of the searches. Rearranged structures are only met by chance, and it met one over 0.1 eV below the usual search's lowest in 1 of those cases. In one its lowest site was 1.6 eV (20%) higher.", "In 15 random cases on flat metals, two more layers with a finer k-mesh and more vacuum changed barriers by a mean of 0.01 eV (2% of their mean size) and at most 0.03 eV, and adsorption energies by a mean of 0.04 eV (1% or less of their mean size) and at most 0.14 eV. In 1 case the larger cell gave no barrier. In one more the two cells' lowest sites were unlike structures, 2.8 eV apart.", "In 11 random cases on flat metals, a wider cell changed barriers by a mean of 0.01 eV (3% of their mean size) and at most 0.07 eV, and adsorption energies by a mean of 0.04 eV (1% of their mean size) and at most 0.11 eV. In one more the two cells' lowest sites were unlike structures, 1.1 eV apart."], "meanings": "An adsorption energy is from the clean slab and the free atom, and is negative where the atom binds. A barrier for hopping is the highest saddle on the lowest route that was found from the adatom's lowest site to a copy of it, less that site's energy. A structure counts as rearranged, and not as a site, if an atom of the slab has left its place, or if the adatom lies over 2 Å below where it would touch the slab from above (by covalent radii).", "energies_eV": {"barrier for hopping, in the easiest direction": {"r²SCAN+rVV10": 0.7, "PBEsol": 0.679, "RPBE": 0.585}, "adsorption energy": {"r²SCAN+rVV10": -4.347, "PBEsol": -5.235, "RPBE": -3.936}}, "agreement_between_methods": ["The barrier for hopping spans 0.115 eV among these 3 methods, or 18% of their mean size.", "The adsorption energy spans 1.299 eV among these 3 methods, or 29% of their mean size.", "They agree on the sign of each energy that more than one of them gives."], "rates_per_second": {"about": "At 25, 100, 250 and 400 °C, for crossing one copy of that saddle from the site that its barrier counts from, by transition-state theory with no tunnelling or recrossing. Every method takes r²SCAN+rVV10's prefactors, which treat the adatom alone, on a held slab, as a quantum harmonic oscillator. The prefactors haven't been checked against measurements, and an error of 0.1 eV in a barrier changes a rate 49-fold at 25 °C and 5.6-fold at 400 °C.", "hopping, in the easiest direction": {"prefactor": "5.4e12, 5.4e12, 5.3e12, 5.3e12 (from vibrations of 2.7, 4.8 and 5.6 THz at the site, and 3.1 and 4.5 THz across the saddle)", "r²SCAN+rVV10": "8.0e0, 1.9e3, 9.6e5, 3.0e7", "PBEsol": "1.8e1, 3.6e3, 1.5e6, 4.4e7", "RPBE": "7.0e2, 6.8e4, 1.2e7, 2.2e8", "fastest_over_slowest": "88, 36, 13, 7.3"}}, "routes_in_r²SCAN+rVV10": {"barrier for hopping, in the easiest direction": "Routes of this height span the whole plane. On the corrected potential one of them has 2 moves, of 3.0 and 2.4 Å, and advances by (-5.4, 0.0) Å."}, "sites_and_saddles_in_r²SCAN+rVV10": {"lowest site": {"place": "a long bridge (the lattice's own site)", "nearest_neighbours_A": "1 Ir at 2.39, 1 Mo at 2.41, 2 Mo at 2.65", "height_over_the_clean_slab's_outermost_atom_A": 1.54, "most_displaced_atom_of_the_slab": "Ir, by 0.26 Å", "adatom's_Bader_charge_e": -0.08, "adatom's_Hirshfeld_moment_muB": 2.0, "cell's_moment_muB": 2.3, "change_in_the_work_function_eV": -0.13, "atoms_around_the_adatom_A": "Co 0.00 0.00 0.00; Ir -1.02 -1.44 -1.62; Mo 1.04 1.48 -1.59; Mo 1.85 -1.15 -1.51; Mo -1.70 1.37 -1.51; Mo 0.05 0.08 -3.70; Mo 0.07 -3.80 -1.54; Mo -3.61 -1.20 -1.54"}, "saddle of the hop": {"energy_over_the_lowest_site_eV": 0.7, "place": "a short bridge", "nearest_neighbours_A": "1 Mo at 2.34, 1 Mo at 2.41", "height_over_the_clean_slab's_outermost_atom_A": 1.83, "most_displaced_atom_of_the_slab": "Mo, by 0.13 Å", "adatom's_Bader_charge_e": -0.12, "adatom's_Hirshfeld_moment_muB": 1.91, "cell's_moment_muB": 1.67, "change_in_the_work_function_eV": -0.26, "adatom's_rough_share_of_the_motion_along_the_path": 0.94, "atoms_around_the_adatom_A": "Co 0.00 0.00 0.00; Mo -1.48 -0.03 -1.81; Mo 1.44 -0.02 -1.93; Mo 0.37 2.46 -1.77; Ir -0.47 -2.55 -1.94; Mo 2.21 -2.59 -1.80; Ir -2.31 2.60 -1.97"}, "other site 1": {"energy_over_the_lowest_site_eV": 0.154, "place": "0.3 Å from a long bridge (the lattice's own site)", "nearest_neighbours_A": "2 Mo at 2.32, 1 Ir at 2.60", "height_over_the_clean_slab's_outermost_atom_A": 1.63, "most_displaced_atom_of_the_slab": "Mo, by 0.08 Å", "adatom's_Bader_charge_e": -0.15, "adatom's_Hirshfeld_moment_muB": 1.69, "cell's_moment_muB": 1.52, "change_in_the_work_function_eV": -0.18, "atoms_around_the_adatom_A": "Co 0.00 0.00 0.00; Mo -1.21 -1.16 -1.60; Mo 0.69 1.53 -1.60; Ir 1.60 -1.13 -1.71; Mo -2.05 1.45 -1.66; Mo -0.21 0.15 -3.77; Mo -0.26 -3.68 -1.72; Mo 3.38 1.47 -1.72"}}, "clean_surface": {"work_function_eV": {"r²SCAN+rVV10": 4.73, "PBEsol": 4.71, "RPBE": 4.44}, "top_layer's_d_band_centre_from_the_Fermi_level_eV": {"r²SCAN+rVV10": {"Ir": -2.23, "Mo": -0.3}}}, "free_atom": {"moment_muB": {"r²SCAN+rVV10": 3.0, "PBEsol": 3.0, "RPBE": 3.0}}, "run_times": ["r²SCAN+rVV10 relaxation of a bulk metal in the DFT code (1 atoms): 9 s on 8 vCPUs (AMD EPYC).", "r²SCAN+rVV10 relaxation of a clean slab (64 atoms): 574 s on 16 vCPUs (AMD EPYC).", "search for sites and paths on the learned potential PET-OMat-S v1.0.0 (65 atoms): 231 s on 8 vCPUs (AMD EPYC).", "r²SCAN+rVV10 single points that steer the search in the DFT code, 5 runs (65 atoms): 14 to 22 s each on one H100.", "search for sites and paths on the learned potential PET-OMat-S v1.0.0, corrected to the DFT points so far, 2 runs (65 atoms): 298 to 345 s each on 8 vCPUs (AMD EPYC, Intel Xeon).", "r²SCAN+rVV10 points that settle a minimum, and its search for lower states, in the DFT code, 2 runs (65 atoms): 45 to 47 s each on one H100.", "r²SCAN+rVV10 points that settle a saddle, and its search for lower states, in the DFT code (65 atoms): 90 s on one H100.", "r²SCAN+rVV10 single point of a clean slab, with the search for lower states, in the DFT code (64 atoms): 1,378 s on 16 vCPUs (Intel Xeon).", "r²SCAN+rVV10 states of a free atom in the DFT code (1 atoms): 275 s on 8 vCPUs (AMD EPYC).", "r²SCAN+rVV10 single points for the adatom's vibrations in the DFT code, 2 runs (65 atoms): 57 to 64 s each on one H100.", "PBEsol relaxation of a bulk metal in the DFT code (1 atoms): 7 s on 8 vCPUs (AMD EPYC).", "PBEsol relaxation of a clean slab, 2 runs (64 atoms): 46 to 212 s each on 16 vCPUs (AMD EPYC).", "PBEsol single point of a clean slab, with the search for lower states, in the DFT code (64 atoms): 248 s on 16 vCPUs (Intel Xeon).", "PBEsol states of a free atom in the DFT code (1 atoms): 26 s on 8 vCPUs (AMD EPYC).", "PBEsol points that settle a minimum, and its search for lower states, in the DFT code, 2 runs (65 atoms): 40 to 66 s each on one H100.", "PBEsol points that settle a saddle, and its search for lower states, in the DFT code (65 atoms): 42 s on one H100.", "RPBE relaxation of a bulk metal in the DFT code (1 atoms): 7 s on 8 vCPUs (AMD EPYC).", "RPBE relaxation of a clean slab, 2 runs (64 atoms): 26 to 262 s each on 16 vCPUs (AMD EPYC).", "RPBE single point of a clean slab, with the search for lower states, in the DFT code (64 atoms): 387 s on 16 vCPUs (AMD EPYC).", "RPBE states of a free atom in the DFT code (1 atoms): 30 s on 8 vCPUs (AMD EPYC).", "RPBE points that settle a minimum, and its search for lower states, in the DFT code, 2 runs (65 atoms): 34 to 40 s each on one H100.", "RPBE points that settle a saddle, and its search for lower states, in the DFT code (65 atoms): 41 s on one H100."]}